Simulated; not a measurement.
{"what": "The passage of one C atom through graphene with a six-atom hole (one ring) whose 6 rim atoms are replaced by N.", "series": ["Non-metal atoms through graphene with a six-atom hole (one ring) whose 6 rim atoms are replaced by N (the atom changes)", "C atoms through openings in graphene (the opening changes)"], "method": "Plane-wave PAW DFT in VASP 6.6.1, with Gaussian smearing of 0.05 eV, and a correction of the energy for the cell's dipole. Structures, and every value that names no other method, are from r²SCAN+rVV10 on a shifted 2×2 k-mesh, at its own lattice constant. Structures, paths and vibrations are on quicker settings (450 eV, coarser grids and softer datasets), and the values under energies are single points at 500 eV. At each minimum and top the next lower total moment was tried too. So was the next higher, if the free guest and the empty sheet have that much, if moments were opposed, or if the gap for turning a spin was under 1.2 eV. Where a low-lying state had two or more unpaired electrons on separate atoms, one start with those opposed was tried as well. The values of HSE06+D3(BJ), rev-vdW-DF2, RPBE+D3(0) are single points at those structures, from r²SCAN+rVV10's lowest spin state and any of another total within 0.4 eV, and not their own minima or saddles. D3 is added by the library dftd3, with no three-body term. Each value under energies includes the change that r²SCAN+rVV10 gave on a shifted 4×4 k-mesh. The periodic cell is neutral, with one guest, and the sheet free-standing, with no substrate or field. Spin is collinear, with no spin–orbit coupling. Energies are static, with no zero-point or thermal terms, except where they say so.", "search": "The learned potential PET-MAD-S 1.6 proposed the structures: it dropped the atom on up to ten spots of each face (or of one, where they're alike) and put it at 16 random places in the sheet, all within 3.4 Å of the defect's middle. The minima and tops given here were then relaxed in r²SCAN+rVV10, with every atom free and the cell fixed, by our own optimiser. A hop's images were roughly relaxed across it, each with a spring to its proposed place, and its saddle was then converged with no spring. A saddle's order was tested only in the guest's own vibrations. The atom was also dropped into the widest channel in r²SCAN+rVV10 itself, and straight over the potential's best landing if that lay within the sheet and no other drop had reached it. The path is the lowest over all those hops, which may be joined through copies by symmetry. Hops that looked far lower than the highest weren't climbed. No path was tried on which the atom stays behind in place of one of the sheet's, or carries one away, so a lower route may exist.", "lab_check": "This kind missed its only measured barrier: r²SCAN+rVV10 gives 4.2 eV for H through flat graphene, four times the 1.0 eV that one lab infers for it (Sun et al., arXiv:1912.09220), perhaps of another process. H's binding to graphene is within 3% of a value inferred from its lifetime on graphite, and Si's bond in graphene's vacancy within 4% of its imaged length. Six of seven observed sites or moments are right. The exception is H on h-BN, which is seen on B in a thin film, and here rests unbonded. Nothing is checked for the chalcogenides, or for a barrier at a defect.", "known_errors": "The search can miss a lower path or minimum. Two random cases that were searched again, harder and from another seed, gave the same within 1 meV, which is too few to say how often. The cell's size is still untested for atoms. The other functionals are at the main one's lattice constant, so part of their spread is strain. In graphene and h-BN, RPBE gains about 0.8 eV for each Å by which the sheet's bonds lengthen in all, which can be most of a low barrier, and rev-vdW-DF2 a third of that. ", "definitions": "A minimum counts if the guest has pulled none of the sheet's atoms from its place and lies within 4.2 Å of the defect's axis, or else only where no other was found. A landing is the lowest such one that an atom dropped from that side relaxed into, which can lie within the sheet, or any lower one on the paths at over 0.5 Å from the middle on that side, if the way from there has the same top. A barrier is the path's top over that landing, so it leaves out the energy to get away again afterwards. The binding energy is the free atom's and the empty sheet's, less that of the deepest minimum that counts, which needn't lie on the path. A height is over the sheet's middle plane, as that lies about the atom. ", "empty_sheet": {"cell": "C60N6", "lattice_constant_A": 2.456, "faces_are_alike": true, "widest_straight_channel_radius_to_the_nuclei_A": 2.84, "buckling_A": 0.0, "cell_moment_muB": 0, "about": "It was relaxed from the lowest form that an earlier search, in our DFT code, had found from starts near the plain cut. One whose atoms have hopped to other sites could be lower.", "largest_move_as_the_opening_relaxed_A": 0.07}, "free_atom_moment_muB": {"r²SCAN+rVV10": 2.0, "HSE06+D3(BJ)": 2.0, "rev-vdW-DF2": 2.0, "RPBE+D3(0)": 2.0}, "outcome": "From above the atom relaxes as far as it does from below, so no barrier was found on the way in. What holds it back is the depth of its minimum. In r²SCAN+rVV10 the opening holds the atom 3.0 eV more tightly than the perfect sheet's face does, so getting away costs more than passing. The guest is one of the sheet's own elements, so it can fill an empty site, or change places with one of the sheet's atoms. Only its own passage was searched, and such an exchange may be far easier, so no rate is given.", "energies": {"barrier_from_above_eV": {"r²SCAN+rVV10": 0.0}, "binding_energy_eV": {"r²SCAN+rVV10": 4.06, "HSE06+D3(BJ)": 4.03, "rev-vdW-DF2": 4.42, "RPBE+D3(0)": 4.09}, "deepest_minimum_over_an_adatom_on_the_perfect_sheet_eV": {"r²SCAN+rVV10": -3.05, "HSE06+D3(BJ)": -3.06, "rev-vdW-DF2": -3.09, "RPBE+D3(0)": -2.96}}, "agreement": {"binding_energy": "The 4 functionals span 0.39 eV (10% of r²SCAN+rVV10's value), and agree on the sign."}, "landing_from_above": {"height_A": 0.0, "nearest_neighbours_A": {"N": [1.48, 1.48]}, "moment_in_the_guest's_paw_sphere_muB": 0.0, "guest_bader_charge_e": 0.67, "largest_move_of_a_sheet_atom_A": 0.27, "cell_moment_muB": 0}, "held_in_the_widest_channel": {"about": "In r²SCAN+rVV10 on the quicker settings, with the atom held at the height at which that is narrowest, and all else roughly relaxed on a spring. It needn't be a minimum or a saddle.", "over_the_free_atom_eV": -0.67}, "structures": {"about": "Cartesian positions in Å, from r²SCAN+rVV10, of the guest and then of 24 of the sheet's atoms about its way.", "cell": [[14.737, 0.0, 0.0], [-7.368, 12.762, 0.0], [0.0, 0.0, 14.0]], "empty": ["C -1.17 3.50 0.00", "N 0.00 2.84 0.00", "C -1.22 4.94 0.00", "C 2.45 -2.76 0.00", "N 2.46 -1.42 0.00", "N 2.46 1.42 0.00", "C 3.62 0.74 0.00", "C 1.17 3.50 0.00", "C 2.45 2.76 0.00", "C 1.22 4.94 0.00", "C 3.62 -0.74 0.00", "C 4.89 -1.41 0.00", "C 4.89 1.41 0.00", "C 3.67 3.53 0.00", "C -3.62 0.74 0.00", "C -2.45 -2.76 0.00", "C -1.17 -3.50 0.00", "C -3.62 -0.74 0.00", "N -2.46 -1.42 0.00", "N -2.46 1.42 0.00", "C -3.67 3.53 0.00", "C -2.45 2.76 0.00", "N 0.00 -2.84 0.00", "C 1.17 -3.50 0.00"], "landing_from_above": ["C 0.78 1.35 0.00", "C -1.10 3.39 0.00", "N 0.24 2.73 0.00", "C -1.16 4.84 0.00", "C 2.44 -2.79 0.00", "N 2.41 -1.45 0.01", "N 2.24 1.58 0.00", "C 3.49 0.74 0.00", "C 1.30 3.63 0.00", "C 2.49 2.94 0.00", "C 1.26 5.02 0.00", "C 3.54 -0.73 0.00", "C 4.84 -1.40 0.00", "C 4.77 1.42 0.00", "C 3.71 3.60 0.00", "C -3.63 0.72 0.00", "C -2.45 -2.75 0.00", "C -1.16 -3.50 0.00", "C -3.64 -0.76 0.00", "N -2.47 -1.41 0.01", "N -2.46 1.36 0.00", "C -3.63 3.49 0.00", "C -2.40 2.70 0.00", "N 0.01 -2.85 0.01", "C 1.17 -3.53 0.00"]}, "run_times": ["r²SCAN+rVV10 relaxations of the perfect sheet's unit in VASP, at eight lattice constants (2 atoms): 292 s on 8 vCPUs (AMD EPYC).", "r²SCAN+rVV10 relaxation in VASP, with any trials of other spin states, 9 runs (66 to 67 atoms): 354 to 17,388 s each on 16 vCPUs (AMD EPYC, Intel Xeon).", "a search for resting places and paths, by the learned potential PET-MAD-S 1.6 (67 atoms): 215 s on 8 vCPUs (AMD EPYC).", "r²SCAN+rVV10 relaxation of one image across its path, in VASP (67 atoms): 2,133 s on 16 vCPUs (AMD EPYC).", "single points in VASP, with any trials of other spin states, by r²SCAN+rVV10, rev-vdW-DF2, RPBE+D3(0), 2 runs (66 to 67 atoms): 1,938 to 2,730 s each on 16 vCPUs (AMD EPYC, Intel Xeon).", "single points in VASP, with any trials of other spin states, by r²SCAN+rVV10, HSE06+D3(BJ), 2 runs (66 to 67 atoms): 1,543 to 2,067 s each on 32 vCPUs (AMD EPYC, Intel Xeon).", "single points in VASP, with any trials of other spin states, by r²SCAN+rVV10, rev-vdW-DF2, RPBE+D3(0) (1 atoms): 473 s on 8 vCPUs (AMD EPYC).", "single points in VASP, with any trials of other spin states, by r²SCAN+rVV10, HSE06+D3(BJ) (1 atoms): 333 s on 8 vCPUs (AMD EPYC).", "single points in VASP, with any trials of other spin states, by r²SCAN+rVV10 (1 atoms): 150 s on 8 vCPUs (AMD EPYC)."]}